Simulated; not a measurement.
{"formula": "Sc4Ru2ZnSn", "space_group": "R-3m", "property": "optical response and colour of a metal", "method": {"name": "r²SCAN", "program": "dft", "known_error": "In our tests on 21 metals, its reflectance near 633 nm missed the measured one by 4 percentage points in the median, but by 19 to 28 in copper, TiN and AuAl₂, and in an earlier test by 38 in VN."}, "notes": ["The spectrum is that of independent particles, without local fields or spin–orbit coupling. The free electrons' damping isn't calculated, but taken as 0.1 eV. The transitions between bands are smeared by 0.1 eV, and their lifetimes, which would smooth peaks and dips, are left out.", "A reflectance is a flat surface's at normal incidence, and the colour is that of its mirror reflection in daylight. They and ε are means over polarisations. The film is free-standing and has that mean ε, and the sunlight is AM1.5G. The sphere is far smaller than the wavelength, and a value for a range is a mean over photon energy. The dip is the lowest clear local minimum from 390 to 750 nm, and its place is only rough.", "The lowest plasmon is taken as the first energy at which ε₁ rises through zero with an ε₂ under 2, or under 5 if that zero is sharp. The strongest peak of energy loss can lie far higher. Over 8 eV ε₁ often grazes zero, so the plasmon can be many eV wide, and another zero could have counted. Its energy hasn't been tested against measurement."], "structure": {"cell": {"a": 4.669, "c": 23.026}, "sites": [["Sc", "6c", 0, 0, 0.1198], ["Sc", "6c", 0, 0, 0.3708], ["Ru", "6c", 0, 0, 0.2496], ["Zn", "3a", 0, 0, 0], ["Sn", "3b", 0, 0, 0.5]], "relaxed_in": "r²SCAN", "starting_structure": "a calculated one from the Alexandria database"}, "values": {"unscreened_plasma_energy_of_free_electrons_eV": 3.61, "least_unscreened_plasma_energy_over_polarisations_eV": 3.54, "polarisation_of_plasmon_and_onset": "none, as they are those of the mean ε", "lowest_plasmon_eV": 13.53, "interband_onset_eV": null, "reflectance_percent": {"450 nm": 45, "550 nm": 44, "633 nm": 42, "650 nm": 41}, "permittivity_at_633_nm": {"ε1": 6.3, "ε2": 14}, "dip_in_reflectance": {"wavelength_nm": 670, "reflectance_percent": 40}, "interband_ε2": {"0.5 eV": 59, "0.75 eV": 36, "1 eV": 34, "1.25 eV": 26, "1.5 eV": 16, "2 eV": 14, "3 eV": 15, "5 eV": 9.1}, "colour_CIELAB": {"L*": 73, "a*": -3, "b*": -1, "C*": 3}, "sunlight_absorbed_by_an_opaque_piece_percent": 46, "daylight_through_a_10_nm_film_percent": 28, "width_of_hyperbolic_range_eV": 0.0, "absorption_of_a_small_sphere_in_water_um2_per_um3": {"400 to 700 nm": 13, "700 to 1350 nm": 7.4}, "mean_interband_ε2_from_800_to_2500_nm": 33}, "ground_state": {"method": "r²SCAN", "program": "dft", "energy_above_hull_meV_per_atom": 67, "magnetic_order": "none"}, "notes_on_the_results": {"notes": ["The free electrons' plasma energy is 3.61 eV (3.5 across c and 3.8 along c). The mean ε₁ first rises through zero at 1.69 eV, but with an ε₂ of 12 that is too damped to count as a plasmon. The lowest zero that is sharp, or has little loss, is the plasmon at 13.53 eV.", "Up to 8 eV, the mean ε₂ of the transitions between bands has a local peak of 19 at 2.4 eV. It is already over 1 at 0.3 eV, the lowest energy that is looked at, so no onset is given. A clear window, in which it stays under 1 just above the plasmon, is looked for only where the plasmon lies under 5 eV.", "Between 0.5 and 5 eV, a small sphere of it in water absorbs with its most prominent peak at 1.69 eV, where its cross-section for each volume is 14 μm² per μm³ and ε is 0.32 + 12i for the polarisation that absorbs most. By 5 eV that cross-section has risen further, to 59. The sphere's plasmon needs ε₁ near −3.5 and a small ε₂.", "From 3.62 eV to 3.72 eV, ε₁ is negative for one polarisation and positive for another. But to count as hyperbolic it has to be larger in size than ε₂ in both, and no such range is 0.05 eV wide. Within that stretch it comes nearest at 3.68 eV, where ε is −0.71 + 16i across c and 0.77 + 17i along c."]}, "run_times": {"this_property": ["r²SCAN single point with independent-particle optics (8 atoms, 500 k-points, 125 bands, k·p interpolation between the k-points): 84 s on 4 vCPUs (AMD EPYC)."]}}